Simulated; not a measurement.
{"series": "GaN with 3n Zn on cation sites and n Mo on cation sites, in a cell of 48 formula units, stress-free", "what_changes": "the number n", "about": "These values are gathered from the members' own records, and the series may have further members that aren't given here. A pair of members is compared in the methods that have both. The methods disagree on it if two put it in opposite orders, each by more than any stated margin, and it's otherwise too close to tell if one is within that margin. Signs are counted likewise. A percentage is null where the mean size is within the margin. Agreement between methods doesn't show that they're right.", "quantities": [{"quantity": "the rock salt phase's energy over the wurtzite phase's, in meV per formula unit", "methods_and_checks": ["DFT, from structures that the learned potential PET-MAD proposed. Each semilocal functional has its own relaxations, and any other method is a single point on those of r²SCAN+rVV10. Rock salt's cations are always quasi-random. The nearest checks against measurements follow, for r²SCAN+rVV10. The dopant's share past which rock salt is lower than wurtzite, against where it first appears in films: 33% off on 4 values (mark 25%). This missed our marks. It's 49% against 35 to 40% in AlScN, 37% against 58% in ZnMgO, and 19% against 30% in AlCrN."], "members": [{"member": "n = 0 (Ga48N48)", "r²SCAN+rVV10": 891.3, "r²SCAN": 947.1, "PBEsol": 860.5, "LDA": 880.6, "HSE06": 955.1, "RPA@r²SCAN": 882.7}, {"member": "n = 1 (Ga44Zn3MoN48)", "r²SCAN+rVV10": 819.2, "r²SCAN": 874.5, "PBEsol": 790.0, "LDA": 807.2, "HSE06": 883.3}, {"member": "n = 2 (Ga40Zn6Mo2N48)", "r²SCAN+rVV10": 737.2, "r²SCAN": 791.9, "PBEsol": 710.9, "LDA": 725.4, "HSE06": 799.8}, {"member": "n = 4 (Ga32Zn12Mo4N48)", "note": "Its own record lists a doubt. In the wurtzite phase the DFT code warned of no_initial_moments. In r²SCAN+rVV10 the wurtzite phase has almost no gap, for which the run's four k-points are few.", "r²SCAN+rVV10": 618.7, "r²SCAN": 672.0, "PBEsol": 599.1, "LDA": 609.8, "HSE06": 677.0}, {"member": "n = 6 (Ga24Zn18Mo6N48)", "note": "Its own record lists a doubt. The search for electronic states lowered the wurtzite phase by 0.13 eV a cell in r²SCAN+rVV10, 0.12 eV a cell in r²SCAN, 0.04 eV a cell in PBEsol and 0.33 eV a cell in HSE06. The lower energy is used, but the atoms weren't relaxed again in that state. In r²SCAN+rVV10 the wurtzite phase has almost no gap, for which the run's four k-points are few. In r²SCAN, the rock salt phase distorted past our own limit of 0.40 Å rms. In PBEsol, the rock salt phase distorted past our own limit of 0.40 Å rms.", "r²SCAN+rVV10": 493.9, "LDA": 489.2, "HSE06": 534.6}], "agreement": {"margin": 2.0, "all methods": {"on_each_member's_sign": {"agree": 5, "disagree": 0}, "on_each_pair's_order": {"agree": 10, "disagree": 0}}, "LDA against r²SCAN+rVV10": {"on_each_member's_sign": {"agree": 5, "disagree": 0}, "on_each_pair's_order": {"agree": 10, "disagree": 0}, "mean_difference": -9.62, "mean_absolute_difference_as_percent_of_the_mean_size": 1.4, "mean_absolute_difference_in_changes_between_members_as_percent_of_their_mean_size": 1.8}, "HSE06 against r²SCAN+rVV10": {"on_each_member's_sign": {"agree": 5, "disagree": 0}, "on_each_pair's_order": {"agree": 10, "disagree": 0}, "mean_difference": 57.9, "mean_absolute_difference_as_percent_of_the_mean_size": 8.1, "mean_absolute_difference_in_changes_between_members_as_percent_of_their_mean_size": 5.3}, "r²SCAN against r²SCAN+rVV10": {"on_each_member's_sign": {"agree": 4, "disagree": 0}, "on_each_pair's_order": {"agree": 6, "disagree": 0}, "mean_difference": 54.8, "mean_absolute_difference_as_percent_of_the_mean_size": 7.1, "mean_absolute_difference_in_changes_between_members_as_percent_of_their_mean_size": 0.9}, "PBEsol against r²SCAN+rVV10": {"on_each_member's_sign": {"agree": 4, "disagree": 0}, "on_each_pair's_order": {"agree": 6, "disagree": 0}, "mean_difference": -26.5, "mean_absolute_difference_as_percent_of_the_mean_size": 3.5, "mean_absolute_difference_in_changes_between_members_as_percent_of_their_mean_size": 4.1}}}, {"quantity": "the wurtzite phase's gap, in eV", "methods_and_checks": ["DFT, from structures that the learned potential PET-MAD proposed. Each semilocal functional has its own relaxations, and any other method is a single point on those of r²SCAN+rVV10. The gap counts a defect's level. The nearest checks against measurements follow. The HSE06 gap, against AlScN, AlBN, AlYN and ZnMgO films: 12% off on 13 values (mark 10%); the changes are 39% off; 7 of 8 go the right way. This missed our marks."], "members": [{"member": "n = 0 (Ga48N48)", "r²SCAN+rVV10": 2.37, "r²SCAN": 2.36, "PBEsol": 1.89, "LDA": 2.13, "HSE06": 3.26, "G₀W₀@r²SCAN": 3.6}, {"member": "n = 1 (Ga44Zn3MoN48)", "r²SCAN+rVV10": 1.08, "r²SCAN": 1.1, "PBEsol": 0.89, "LDA": 0.82, "HSE06": 1.85}, {"member": "n = 2 (Ga40Zn6Mo2N48)", "r²SCAN+rVV10": 0.7, "r²SCAN": 0.74, "PBEsol": 0.54, "LDA": 0.47, "HSE06": 1.47}, {"member": "n = 4 (Ga32Zn12Mo4N48)", "note": "Its own record lists a doubt. In the wurtzite phase the DFT code warned of no_initial_moments. In r²SCAN+rVV10 the wurtzite phase has almost no gap, for which the run's four k-points are few.", "r²SCAN+rVV10": 0.07, "r²SCAN": 0.11, "PBEsol": 0.02, "LDA": 0.0, "HSE06": 0.68}, {"member": "n = 6 (Ga24Zn18Mo6N48)", "note": "Its own record lists a doubt. The search for electronic states lowered the wurtzite phase by 0.13 eV a cell in r²SCAN+rVV10, 0.12 eV a cell in r²SCAN, 0.04 eV a cell in PBEsol and 0.33 eV a cell in HSE06. The lower energy is used, but the atoms weren't relaxed again in that state. In r²SCAN+rVV10 the wurtzite phase has almost no gap, for which the run's four k-points are few.", "r²SCAN+rVV10": 0.0, "r²SCAN": 0.0, "PBEsol": 0.0, "LDA": 0.0, "HSE06": 0.51}], "agreement": {"margin": 0.03, "all methods": {"on_each_member's_sign": {"agree": 3, "disagree": 0, "too_close_to_tell": 2}, "on_each_pair's_order": {"agree": 9, "disagree": 0, "too_close_to_tell": 1}}, "r²SCAN against r²SCAN+rVV10": {"on_each_member's_sign": {"agree": 4, "disagree": 0, "too_close_to_tell": 1}, "on_each_pair's_order": {"agree": 10, "disagree": 0}, "mean_difference": 0.018, "mean_absolute_difference_as_percent_of_the_mean_size": 2.6, "mean_absolute_difference_in_changes_between_members_as_percent_of_their_mean_size": 2.4}, "PBEsol against r²SCAN+rVV10": {"on_each_member's_sign": {"agree": 3, "disagree": 0, "too_close_to_tell": 2}, "on_each_pair's_order": {"agree": 9, "disagree": 0, "too_close_to_tell": 1}, "mean_difference": -0.176, "mean_absolute_difference_as_percent_of_the_mean_size": 20.9, "mean_absolute_difference_in_changes_between_members_as_percent_of_their_mean_size": 19.1}, "LDA against r²SCAN+rVV10": {"on_each_member's_sign": {"agree": 3, "disagree": 0, "too_close_to_tell": 2}, "on_each_pair's_order": {"agree": 9, "disagree": 0, "too_close_to_tell": 1}, "mean_difference": -0.16, "mean_absolute_difference_as_percent_of_the_mean_size": 19.0, "mean_absolute_difference_in_changes_between_members_as_percent_of_their_mean_size": 12.0}, "HSE06 against r²SCAN+rVV10": {"on_each_member's_sign": {"agree": 4, "disagree": 0, "too_close_to_tell": 1}, "on_each_pair's_order": {"agree": 10, "disagree": 0}, "mean_difference": 0.71, "mean_absolute_difference_as_percent_of_the_mean_size": 84.1, "mean_absolute_difference_in_changes_between_members_as_percent_of_their_mean_size": 16.0}}}, {"quantity": "the barrier to uniform reversal by the layered hexagonal structure, in meV per formula unit", "methods_and_checks": ["DFT, from structures that the learned potential PET-MAD proposed. Each semilocal functional has its own relaxations, and any other method is a single point on those of r²SCAN+rVV10. A barrier is its top over the starting state, so it leaves out the larger climb from any lower structure on the way. Barriers have no measured values. The nearest checks against measurements follow, for r²SCAN+rVV10. The steepest slope of a uniform reversal's energy against its polarisation, in stress-free cells, against alloy films' coercive fields: 4.0 times as large on 9 values (mark 50%). This missed our marks. In clamped AlScN it's 6 times. Films switch by nuclei and moving walls. That slope's relative changes, against those of coercive fields: the changes are 39% off; 12 of 14 go the right way. This met our marks."], "members": [{"member": "n = 0 (Ga48N48)", "r²SCAN+rVV10": 490.2, "r²SCAN": 495.4, "PBEsol": 468.1, "LDA": 487.0, "HSE06": 489.7, "RPA@r²SCAN": 488.3}, {"member": "n = 1 (Ga44Zn3MoN48)", "r²SCAN+rVV10": 428.7, "r²SCAN": 434.6, "PBEsol": 407.4, "LDA": 423.3, "HSE06": 430.0}, {"member": "n = 2 (Ga40Zn6Mo2N48)", "r²SCAN+rVV10": 365.9, "r²SCAN": 372.4, "PBEsol": 346.1, "LDA": 359.2, "HSE06": 367.5}, {"member": "n = 4 (Ga32Zn12Mo4N48)", "note": "Its own record lists a doubt. In the wurtzite phase the DFT code warned of no_initial_moments. In r²SCAN+rVV10 the wurtzite phase has almost no gap, for which the run's four k-points are few. In images of the route by the layered hexagonal structure, the DFT code warned of changed_order. The search for electronic states lowered the top of the route by the layered hexagonal structure by 0.23 eV a cell in r²SCAN+rVV10, 0.24 eV a cell in r²SCAN, 0.06 eV a cell in PBEsol, 0.04 eV a cell in LDA and 0.59 eV a cell in HSE06. The lower energy is used, but the atoms weren't relaxed again in that state.", "r²SCAN+rVV10": 327.9, "r²SCAN": 335.6, "PBEsol": 310.5, "LDA": 319.6, "HSE06": 334.3}, {"member": "n = 6 (Ga24Zn18Mo6N48)", "note": "Its own record lists a doubt. The search for electronic states lowered the wurtzite phase by 0.13 eV a cell in r²SCAN+rVV10, 0.12 eV a cell in r²SCAN, 0.04 eV a cell in PBEsol and 0.33 eV a cell in HSE06. The lower energy is used, but the atoms weren't relaxed again in that state. In r²SCAN+rVV10 the wurtzite phase has almost no gap, for which the run's four k-points are few. A force of 0.08 eV/Å is left in the top of the route by the layered hexagonal structure. In r²SCAN, PBEsol and LDA, the top of the route by the layered hexagonal structure didn't settle, so it has no value there. In images of the route by the layered hexagonal structure, the DFT code warned of changed_order and unconfirmed_state. The search for electronic states lowered the top of the route by the layered hexagonal structure by 0.16 eV a cell in r²SCAN+rVV10 and 0.55 eV a cell in HSE06. The lower energy is used, but the atoms weren't relaxed again in that state.", "r²SCAN+rVV10": 216.4, "HSE06": 219.5}], "agreement": {"margin": 2.0, "all methods": {"on_each_member's_sign": {"agree": 5, "disagree": 0}, "on_each_pair's_order": {"agree": 10, "disagree": 0}}, "HSE06 against r²SCAN+rVV10": {"on_each_member's_sign": {"agree": 5, "disagree": 0}, "on_each_pair's_order": {"agree": 10, "disagree": 0}, "mean_difference": 2.38, "mean_absolute_difference_as_percent_of_the_mean_size": 0.7, "mean_absolute_difference_in_changes_between_members_as_percent_of_their_mean_size": 2.4}, "r²SCAN against r²SCAN+rVV10": {"on_each_member's_sign": {"agree": 4, "disagree": 0}, "on_each_pair's_order": {"agree": 6, "disagree": 0}, "mean_difference": 6.33, "mean_absolute_difference_as_percent_of_the_mean_size": 1.6, "mean_absolute_difference_in_changes_between_members_as_percent_of_their_mean_size": 1.5}, "PBEsol against r²SCAN+rVV10": {"on_each_member's_sign": {"agree": 4, "disagree": 0}, "on_each_pair's_order": {"agree": 6, "disagree": 0}, "mean_difference": -20.1, "mean_absolute_difference_as_percent_of_the_mean_size": 5.0, "mean_absolute_difference_in_changes_between_members_as_percent_of_their_mean_size": 2.8}, "LDA against r²SCAN+rVV10": {"on_each_member's_sign": {"agree": 4, "disagree": 0}, "on_each_pair's_order": {"agree": 6, "disagree": 0}, "mean_difference": -5.9, "mean_absolute_difference_as_percent_of_the_mean_size": 1.5, "mean_absolute_difference_in_changes_between_members_as_percent_of_their_mean_size": 3.0}}}, {"quantity": "the barrier on the lowest free path found, in meV per formula unit", "methods_and_checks": ["DFT, from structures that the learned potential PET-MAD proposed. Each semilocal functional has its own relaxations, and any other method is a single point on those of r²SCAN+rVV10. A barrier is its top over the starting state, so it leaves out the larger climb from any lower structure on the way. On a free path the rows of atoms needn't reverse in step, so its barrier depends on the cell's size. The main method is r²SCAN+rVV10. The other methods have only the saddle that is highest in the main one. Barriers have no measured values. The nearest checks against measurements follow, for r²SCAN+rVV10. The steepest slope of a uniform reversal's energy against its polarisation, in stress-free cells, against alloy films' coercive fields: 4.0 times as large on 9 values (mark 50%). This missed our marks. In clamped AlScN it's 6 times. Films switch by nuclei and moving walls. That slope's relative changes, against those of coercive fields: the changes are 39% off; 12 of 14 go the right way. This met our marks."], "members": [{"member": "n = 0 (Ga48N48)", "r²SCAN+rVV10": 126.2, "r²SCAN": 120.0, "PBEsol": 118.5, "LDA": 126.6, "HSE06": 116.4}, {"member": "n = 1 (Ga44Zn3MoN48)", "r²SCAN+rVV10": 110.1, "r²SCAN": 104.0, "PBEsol": 103.4, "LDA": 111.0, "HSE06": 100.2}, {"member": "n = 2 (Ga40Zn6Mo2N48)", "r²SCAN+rVV10": 101.4, "r²SCAN": 96.5, "PBEsol": 95.2, "LDA": 101.9, "HSE06": 92.8}, {"member": "n = 4 (Ga32Zn12Mo4N48)", "note": "Its own record lists a doubt. In the wurtzite phase the DFT code warned of no_initial_moments. In r²SCAN+rVV10 the wurtzite phase has almost no gap, for which the run's four k-points are few. In r²SCAN+rVV10 the free path's top has almost no gap, for which the run's four k-points are few.", "r²SCAN+rVV10": 100.5, "r²SCAN": 94.1, "PBEsol": 94.1, "LDA": 102.1, "HSE06": 87.7}, {"member": "n = 6 (Ga24Zn18Mo6N48)", "note": "Its own record lists a doubt. The search for electronic states lowered the wurtzite phase by 0.13 eV a cell in r²SCAN+rVV10, 0.12 eV a cell in r²SCAN, 0.04 eV a cell in PBEsol and 0.33 eV a cell in HSE06. The lower energy is used, but the atoms weren't relaxed again in that state. In r²SCAN+rVV10 the wurtzite phase has almost no gap, for which the run's four k-points are few. In r²SCAN+rVV10 the free path's top has almost no gap, for which the run's four k-points are few. In the r²SCAN+rVV10 relaxation's own k-point and electronic state, the free path's top lies at 77.4 meV per formula unit, and not 81.9.", "r²SCAN+rVV10": 81.9, "r²SCAN": 75.6, "PBEsol": 74.4, "LDA": 81.3, "HSE06": 62.8}], "agreement": {"margin": 2.0, "all methods": {"on_each_member's_sign": {"agree": 5, "disagree": 0}, "on_each_pair's_order": {"agree": 9, "disagree": 0, "too_close_to_tell": 1}}, "r²SCAN against r²SCAN+rVV10": {"on_each_member's_sign": {"agree": 5, "disagree": 0}, "on_each_pair's_order": {"agree": 9, "disagree": 0, "too_close_to_tell": 1}, "mean_difference": -5.98, "mean_absolute_difference_as_percent_of_the_mean_size": 5.7, "mean_absolute_difference_in_changes_between_members_as_percent_of_their_mean_size": 3.3}, "PBEsol against r²SCAN+rVV10": {"on_each_member's_sign": {"agree": 5, "disagree": 0}, "on_each_pair's_order": {"agree": 9, "disagree": 0, "too_close_to_tell": 1}, "mean_difference": -6.9, "mean_absolute_difference_as_percent_of_the_mean_size": 6.6, "mean_absolute_difference_in_changes_between_members_as_percent_of_their_mean_size": 4.2}, "LDA against r²SCAN+rVV10": {"on_each_member's_sign": {"agree": 5, "disagree": 0}, "on_each_pair's_order": {"agree": 9, "disagree": 0, "too_close_to_tell": 1}, "mean_difference": 0.56, "mean_absolute_difference_as_percent_of_the_mean_size": 0.8, "mean_absolute_difference_in_changes_between_members_as_percent_of_their_mean_size": 5.0}, "HSE06 against r²SCAN+rVV10": {"on_each_member's_sign": {"agree": 5, "disagree": 0}, "on_each_pair's_order": {"agree": 9, "disagree": 0, "too_close_to_tell": 1}, "mean_difference": -12.0, "mean_absolute_difference_as_percent_of_the_mean_size": 11.6, "mean_absolute_difference_in_changes_between_members_as_percent_of_their_mean_size": 24.4}}}, {"quantity": "the polarisation that reverses by the layered hexagonal structure, in μC/cm²", "methods_and_checks": ["DFT, from structures that the learned potential PET-MAD proposed. Each semilocal functional has its own relaxations, and any other method is a single point on those of r²SCAN+rVV10. The nearest checks against measurements follow, for r²SCAN+rVV10. The polarisation, against the remanent one of AlScN, AlBN, AlYN, AlGdN, GaScN and ZnMgO films: 7% off on 15 values (mark 10%); the changes are 37% off; 6 of 6 go the right way. This met our marks."], "members": [{"member": "n = 0 (Ga48N48)", "r²SCAN+rVV10": 134.2, "r²SCAN": 133.5, "PBEsol": 133.7, "LDA": 136.6}, {"member": "n = 1 (Ga44Zn3MoN48)", "r²SCAN+rVV10": 133.3, "r²SCAN": 132.6, "PBEsol": 133.0, "LDA": 135.7}, {"member": "n = 2 (Ga40Zn6Mo2N48)", "r²SCAN+rVV10": 132.1, "r²SCAN": 131.4, "PBEsol": 131.8, "LDA": 134.6}, {"member": "n = 4 (Ga32Zn12Mo4N48)", "note": "No value, for a reason that its own record gives."}, {"member": "n = 6 (Ga24Zn18Mo6N48)", "note": "No value, for a reason that its own record gives."}], "agreement": {"margin": 0.3, "all methods": {"on_each_member's_sign": {"agree": 3, "disagree": 0}, "on_each_pair's_order": {"agree": 3, "disagree": 0}}, "r²SCAN against r²SCAN+rVV10": {"on_each_member's_sign": {"agree": 3, "disagree": 0}, "on_each_pair's_order": {"agree": 3, "disagree": 0}, "mean_difference": -0.7, "mean_absolute_difference_as_percent_of_the_mean_size": 0.5, "mean_absolute_difference_in_changes_between_members_as_percent_of_their_mean_size": 0.0}, "PBEsol against r²SCAN+rVV10": {"on_each_member's_sign": {"agree": 3, "disagree": 0}, "on_each_pair's_order": {"agree": 3, "disagree": 0}, "mean_difference": -0.367, "mean_absolute_difference_as_percent_of_the_mean_size": 0.3, "mean_absolute_difference_in_changes_between_members_as_percent_of_their_mean_size": 9.5}, "LDA against r²SCAN+rVV10": {"on_each_member's_sign": {"agree": 3, "disagree": 0}, "on_each_pair's_order": {"agree": 3, "disagree": 0}, "mean_difference": 2.43, "mean_absolute_difference_as_percent_of_the_mean_size": 1.8, "mean_absolute_difference_in_changes_between_members_as_percent_of_their_mean_size": 4.8}}}]}